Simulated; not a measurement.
{"formula": "CaSc2S4", "space_group": "Fd-3m", "property": "electric field gradients and quadrupole couplings", "method": {"name": "r²SCAN", "program": "dft", "known_error": "In our tests on 74 crystals, 83 quadrupole couplings of various elements lay typically 10% from the measured ones, and within 25% four times in five, though small ones can be far off."}, "notes": ["The gradients are for atoms at rest. Vzz is the tensor's principal value of largest size. A coupling is the size of eQVzz/h, for the isotope's tabulated quadrupole moment Q (Stone, IAEA, INDC(NDS)-0833, 2021).", "The remaining notes are on the crystal's structure and ground state.", "The gap in r²SCAN is typically 20 to 30% too narrow, by our tests."], "values": {"sites": {"Ca": {"Vzz_1e21_V_per_m2": 0.0}, "Sc": {"Vzz_1e21_V_per_m2": -1.26, "asymmetry": 0.0, "Vzz_axis": "along ⟨111⟩", "isotope": "45Sc", "quadrupole_coupling_size_MHz": 6.73, "highest_NQR_line_MHz": 1.44}, "S": {"Vzz_1e21_V_per_m2": -1.85, "asymmetry": 0.0, "isotope": "33S", "quadrupole_coupling_size_MHz": 3.1, "highest_NQR_line_MHz": 1.55}}}, "structure": {"origin_choice": 2, "cell": {"a": 11.017}, "sites": [["Ca", "8a", 0.125, 0.125, 0.125], ["Sc", "16d", 0.5, 0.5, 0.5], ["S", "32e", 0.2643, 0.2643, 0.2643]], "relaxed_in": "r²SCAN", "starting_structure": "a guess, made by putting other elements into another crystal's structure, and relaxing or resizing it with learned potentials"}, "ground_state": {"method": "r²SCAN", "program": "dft", "energy_above_hull_meV_per_atom": 75, "magnetic_order": "none"}, "notes_on_the_results": {"notes": ["Among the atoms of Sc, Vzz lies along 4 different directions.", "The remaining notes are on the crystal's structure and ground state.", "The crystal lies 75 meV per atom above another structure of this formula, a measured one (COD 2106988) in space group Pnma."]}, "run_times": {"this_property": ["r²SCAN single point with electric field gradients (14 atoms, 5×5×5 k-mesh): 6 s on 4 vCPUs (Intel Xeon)."]}}